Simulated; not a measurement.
{"formula": "K2TcI2Br4", "space_group": "C2/m", "property": "magnetic ordering temperature, exchange couplings and magnons", "method": {"name": "r²SCAN+rVV10 fit to collinear orders' energies, with a classical Monte Carlo", "program": "The DFT code and UppASD 6.0.2", "known_error": "On insulators in our tests, it came within a quarter of the measured ordering temperature for 8 of 17, and was mostly too high."}, "notes": ["The couplings are from the energies of collinear orders, with the relaxed crystal held. 14 runs were made, in cells of up to 36 atoms. The k-meshes have 9 to 18 points.", "The Curie–Weiss temperature is much rougher than an ordering temperature, and can have the wrong sign where couplings compete.", "A coupling's neighbours are the number of such pairs that an atom of its first site has, on average.", "With the same couplings, quantum spins S would have mean-field and Curie–Weiss temperatures (S + 1)/S times as large as these classical ones.", "The values leave out spin–orbit coupling.", "The remaining notes are on the crystal's structure and ground state.", "Without a U, the gap in r²SCAN+rVV10 of a compound with moments on an open d shell can be several times too narrow.", "With spin–orbit coupling a gap in r²SCAN+rVV10 is usually too narrow, so it needn't be nearer the real one than the gap without.", "r²SCAN+rVV10 can choose the wrong magnetic order, or give one to a crystal that really has none."], "caution": "Some of these results are doubtful; see the notes after them.", "structure": {"cell": {"a": 13.023, "b": 7.387, "c": 7.544, "beta": 124.51}, "sites": [["K", "4i", 0.25, 0, 0.7836], ["Tc", "2a", 0, 0, 0], ["I", "4i", 0.2504, 0, 0.3169], ["Br", "8j", 0.0328, 0.2404, 0.7993]], "relaxed_in": "r²SCAN+rVV10", "starting_structure": "a calculated one from the Alexandria database"}, "values": {"neel_temperature_K": 16, "mean_field_temperature_K": 27, "curie_weiss_temperature_K": -59, "model_keeps_the_order": true, "magnon_bandwidth_meV": 7.4, "fastest_magnon_speed_km_per_s": 6.0, "mean_spins_with_what_they_induce_μB": {"Tc": 3.0}, "chief_couplings": [{"pair": "Tc–Tc", "distance_Å": 7.39, "neighbours": 2, "spins": "parallel", "J_meV": -1.38}, {"pair": "Tc–Tc", "distance_Å": 7.49, "neighbours": 4, "spins": "opposed", "J_meV": -1.37}, {"pair": "Tc–Tc", "distance_Å": 7.54, "neighbours": 2, "spins": "parallel", "J_meV": -0.67}, {"pair": "Tc–Tc", "distance_Å": 7.57, "neighbours": 4, "spins": "opposed", "J_meV": -1.39}]}, "ground_state": {"method": "r²SCAN+rVV10", "program": "dft", "energy_above_hull_meV_per_atom": 10, "magnetic_order": "antiferromagnetic"}, "notes_on_the_results": {"notes": ["They are fitted to E = −Σ J e·e over pairs of unit vectors, so a positive J favours parallel spins. There are 4 couplings, out to 7.6 Å, which take in those of longer bonds. The fit misses the energies by 0.05 meV per spin, where those energies span 11 meV per spin.", "All of one atom's couplings add up to: Tc +6.96 meV. In such a sum each counts as positive where it favours this order. In the model, parallel spins lie 11 meV per spin above this order, with the structure held.", "In the model this order is stable against every small turn, so no spiral, canting or other order lies lower.", "In one direction its order has next to no stiffness, since its layers or chains are hardly coupled or since couplings cancel, and a lone layer or chain of such spins never quite orders. So the Monte Carlo's figure is only an estimate: the temperature at which the order spreads across the finite sample that was simulated, or across one of its layers. Whether and where the real crystal orders would depend on its anisotropy and on quantum fluctuations, which are left out. Couplings that oppose this order cancel 37% of those that favour it. The Monte Carlo's figure is sensitive to errors in that share.", "The magnons are from linear spin-wave theory without anisotropy. The long waves' speed in the slowest direction couldn't be settled."]}, "run_times": {"this_property": ["r²SCAN+rVV10 single point, 14 runs (spin-polarised): from 5 s (18 atoms, 18 k-points) to 33 s (36 atoms, 12 k-points) on 16 vCPUs, summing to 3.5 min.", "UppASD, classical Heisenberg Monte Carlo temperature scan with the model's ground state and spin waves (2 spins and 12 couplings per cell, supercells of some thousands of spins): 29 s on 16 vCPUs (AMD EPYC).", "Together these used 63 vCPU-minutes."]}}